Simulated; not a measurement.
{"film": "amorphous Ga–Zn oxide (Ga:Zn = 1:2)", "defect": "one added H", "series": "Added H atoms in amorphous Ga–Zn oxide (Ga:Zn = 1:2), from site to site", "method": "Plane-wave PAW DFT in our DFT code, at the one k-point (¼, ¼, ¼) and at the film's own fixed lattice. r²SCAN found the structures, with the middle of a smooth cutoff at 330 eV in the searches and then at 540 eV. HSE06, DD-PBE0 and HISS are single points at those structures, at 510 eV. DD-PBE0 has 1/ε∞ = 0.302 of exact exchange, by the film's calculated ε∞, and HISS is a double range-separated hybrid. An even number of electrons was relaxed without spin, and then tested for a lower magnetic state in r²SCAN, but in the hybrids only at saddles with a narrow gap. \"HSE06, relaxed\" is no single point, but has each structure converged again in HSE06. At each charge DFT relaxed starting structures about the site, and for a full shell that stayed there a learned potential proposed more. The lowest form at the site was taken, which needn't be the lowest in the cell. Where hops were searched, it then settled, step by step, into any lower minimum that it reaches with its electrons kept, either over less than 0.2 eV or, if that minimum is no hop away, by a way no higher than its lowest hop. Values are for the settled form unless they say otherwise. H was searched throughout one sphere, of radius 3.5 Å about an O, so its forms lie at different places. At +1 it's a hydroxyl. At −1 it was searched as H⁻ on metal, and separately as a hydroxyl beside two electrons that metals trap within 4.2 Å of the H, and a level takes the lower of those in each method unless it says otherwise. That second search mostly began by drawing two metals together as the O between them made way. It had no learned potential, hops or settling, so how fast its form arises is unknown, and charge 0 wasn't started from it. A hop moves an O or H by over 1.5 Å to another site, or changes what an H is bonded to. It keeps any trapped electrons at every minimum and saddle on its way, and in r²SCAN has a barrier back of at least 0.15 eV. Its barrier is r²SCAN's highest saddle over the start, with no zero-point energy or correction for images. Where it has several, those within 0.1 eV of that one were tested too, and some lower ones, as where its prefactor is large. Its rate adds the waiting time over any of them that lengthens the wait by a quarter or more in some method. An untested one may still be the slowest. A rate is along that one way, and counts no time in any minimum but the start. A hop's end may fall further. A single hop may be undone, so these aren't the activation energies of diffusion. Climbing-image nudged elastic bands (NEBs) ran towards the likeliest neighbouring minima. A saddle was sought at each hump, and any that converged was relaxed down both sides, until saddles, or NEBs with no hump, joined the two ends, or a few rounds had run. The lowest hops found are given, with each sort of end in turn. Rates are from harmonic transition-state theory with quantum modes and no thermal expansion, times Skodje and Truhlar's tunnelling factor for a parabolic barrier. A prefactor is one saddle's rate divided by exp(−barrier/kT), so it includes the zero-point energy, which the barrier leaves out. Every method's rate has r²SCAN's prefactor, in which any other mode within 15 cm⁻¹ of zero counts as 15. The modes are the whole cell's, at the lower cutoff. Structures and charges are r²SCAN's. In, Ga and Zn count as bonded to O within 2.65, 2.35 and 2.5 Å, and to H within 2.45, 2.2 and 2.25. A bond to O is broken or made if it passes that by 0.15 Å on both sides. Coordinates are in Å from the O, the vacant site, the H or the middle of two H.", "film's_making": "The film is modelled by 7 cubic, periodic and stoichiometric cells of 156 atoms, with no surface and no hydrogen of their own. A learned potential cooled each from a melt, at 30 K/ps from 1,900 to 700 K, at no pressure. Most compositions were cooled more slowly, but those like this one then tend to crystallise. 1 more of this film's cells was dropped for beginning to crystallise. r²SCAN relaxed the cells to zero pressure, though a cube keeps a shear stress of about 1 GPa, and aged them: it put a vacancy (neutral, and +2) or a proton at each O, or a hydride beside each metal atom, relaxed, undid that and relaxed again, and kept any form that was over 0.04 eV lower with no O–O or metal–metal bond. A wider search can still find lower ones. A sputtered or ALD film isn't made so, and its structure may differ.", "known_errors": "At 34 sites r²SCAN's search was repeated with twice the effort and another seed. Of their 50 lowest barriers, 37 stayed within 0.05 eV. The rest moved by a median of 24%, and three several-fold, mostly as the defect began in another form. At the full cutoff and with opposite finite differences, 12 hops' r²SCAN prefactors moved by 0.08 of a decade (root mean square; 20%), but the harmonic approximation itself wasn't tested. Converged again in cells eight times as large, in r²SCAN at the lower cutoff, 61 barriers moved by 0.10 eV (root mean square; 12% of their mean), and most where the defect rearranges the film widely. Nine more had saddles whose filled level lay over r²SCAN's conduction edge or within 0.3 eV of it, and at least four of those ionised. Even with their electrons kept at the defect, the nine fell by 25% on average (17% in HSE06 at those structures), and two by over 75%. At the same structures, 31 r²SCAN barriers differed in VASP by 0.05 eV (root mean square; 6%). Against the RPA at the same structures, 36 barriers of defects with H were on average 12% lower in r²SCAN, and 7 to 8% in HSE06 and DD-PBE0, while HISS's scattered by 12%. For 24 of bare vacancies, the root mean square difference was 5% in HSE06 and DD-PBE0, 10% in r²SCAN and 14% in HISS. ", "lab_check": "We found no measurement of single hops in a film, or of H⁻'s, so only H⁺'s long-range diffusion was tested. For H⁺ in crystalline In₂O₃, HSE06's diffusivity at 450 °C was 6 times the measured one, within our bar of 30 times, but its activation energy was 44% (0.21 eV) too high, which misses our bar of 25%. In amorphous InGaZnO₄, HSE06's diffusivity (a geometric mean of eight cells) was off from four measured ones by a factor of 12 (from the logarithms' root mean square), within the bar of 30, being about 12 times too low at 100 °C and 19 times too high at 400. Its activation energy was 54% (0.44 eV) over the slope through those four, which misses the bar of 25%, and the other methods' were 46 to 68% over. The search was widened after the first comparison, in which HSE06 had a factor of 14 and 61%. The four are from one study, by way of a later paper's figure, of films rich in H whose ratio we took to be 1:1:1, and don't lie on one line: deuterium's slope up to 200 °C is 0.89 eV, and H's from 300 °C is 1.29. In crystalline ZnO, where we set no bar as measured slopes disagree, HSE06's diffusivity at 300 °C was about 85 times two measured ones, which traps may lower. Models of films' anneals and transistors' drift that were built on like calculations have missed their tests against measurements.", "cell": {"atoms": "Ga24 Zn48 O84", "side_Å": 12.67, "film's_density_g/cm³": 5.14}, "site": "cell 5, site 138, an O that was chosen at random, apart from its cell's others", "charges": [{"charge": "+1", "start": {"hydrogen_is": "a hydroxyl", "hydrogen": [{"nearest_O_Å": 0.973, "next_O_Å": 2.33, "between_those_O_Å": 3.07, "nearest_O's_metals": "Zn at 1.97 Å (4 O), Zn at 2.07 Å (4 O), Zn at 2.08 Å (4 O)", "Bader_charge_e": 0.59}]}, "search": "28 relaxations at neighbouring places, 45 NEBs and 60 saddles, after pooling with another search in this cell", "hops": [{"hop": "the proton moves to another O", "saddles_on_the_way": 3, "at_the_highest": "H turns on its O", "H_moves_Å": [3.62], "film's_change": {"furthest_move": "Zn by 0.80 Å", "move_over_0.5_Å": "2 Zn and 1 O", "bonds_broken": "2 Zn–O", "bonds_made": "2 Zn–O"}, "saddle": {"its_unstable_mode_moves_most": "H", "hydrogen": [{"nearest_O_Å": 0.963, "next_O_Å": 2.37, "between_those_O_Å": 3.25, "nearest_O's_metals": "Ga at 1.90 Å (4 O), Zn at 2.00 Å (4 O)", "Bader_charge_e": 0.56}], "atoms_within_3.5_Å_of_the_moving_H_xyz": "H 0.00 0.00 0.00; O -0.08 -0.76 0.58; O 1.32 1.58 -1.18; Zn 0.21 2.39 0.24; Ga 0.41 -2.39 -0.26; Zn 0.26 -0.18 2.47; Zn 1.49 -0.24 -2.16; O 0.87 1.62 2.01; O -1.53 2.36 -0.82; O 1.64 -2.05 -1.61; Zn -0.29 2.05 -2.42; O -1.20 -2.95 -0.83; O 0.02 0.36 -3.33; O 3.22 -0.30 1.25", "imaginary_wavenumber_cm⁻¹": 323}, "end": {"hydrogen_is": "a hydroxyl", "hydrogen": [{"nearest_O_Å": 0.974, "next_O_Å": 2.41, "between_those_O_Å": 3.37, "nearest_O's_metals": "Ga at 1.98 Å (4 O), Zn at 2.10 Å (4 O), Zn at 2.13 Å (4 O)", "Bader_charge_e": 0.59}]}, "end_over_the_start_eV": {"r²SCAN": 0.23, "HSE06": 0.29, "DD-PBE0": 0.35, "HISS": 0.43, "HSE06, relaxed": 0.29}, "barrier_eV": {"r²SCAN": 0.64, "HSE06": 0.71, "DD-PBE0": 0.78, "HISS": 0.92, "HSE06, relaxed": 0.71}, "barrier's_range_across_methods": {"eV": 0.28, "percent_of_their_mean": 37}, "zero-point_change_eV": -0.08, "rates": {"100 °C": {"prefactor_THz": 110.0, "log10_of_the_rate_per_second": {"r²SCAN": 5.4, "HSE06": 4.4, "DD-PBE0": 3.5, "HISS": 1.6, "HSE06, relaxed": 4.4}, "range_in_decades": 3.8, "H's_rate_over_D's": 1.5}, "250 °C": {"prefactor_THz": 81.0, "log10_of_the_rate_per_second": {"r²SCAN": 7.8, "HSE06": 7.0, "DD-PBE0": 6.4, "HISS": 5.0, "HSE06, relaxed": 7.0}, "range_in_decades": 2.7, "H's_rate_over_D's": 1.4}, "400 °C": {"prefactor_THz": 71.0, "log10_of_the_rate_per_second": {"r²SCAN": 9.1, "HSE06": 8.5, "DD-PBE0": 8.0, "HISS": 7.0, "HSE06, relaxed": 8.5}, "range_in_decades": 2.1, "H's_rate_over_D's": 1.4}}}, {"hop": "the proton moves to another O", "saddles_on_the_way": 3, "at_the_highest": "a rearrangement on the way", "H_moves_Å": [1.9], "film's_change": {"furthest_move": "Zn by 1.77 Å", "move_over_0.5_Å": "3 Zn and 2 O", "bonds_broken": "5 Zn–O", "bonds_made": "3 Zn–O"}, "saddle": {"its_unstable_mode_moves_most": "Zn", "hydrogen": [{"nearest_O_Å": 0.975, "next_O_Å": 2.3, "between_those_O_Å": 3.17, "nearest_O's_metals": "Ga at 1.94 Å (5 O), Zn at 2.11 Å (4 O), Zn at 2.28 Å (4 O)", "Bader_charge_e": 0.61}], "atoms_within_3.5_Å_of_the_moving_H_xyz": "H 0.00 0.00 0.00; O -0.21 0.29 -0.91; O 1.35 -1.30 1.34; O -0.95 0.51 2.16; Ga 1.29 1.10 -1.83; Zn -2.41 0.09 0.74; Zn -0.21 -1.43 -2.12; Zn 1.02 0.20 2.50; O -1.93 -1.72 0.87; O 2.86 0.65 -0.91; Zn 2.95 -0.66 0.56; Zn -2.04 0.95 -2.11; Zn 0.10 2.97 0.96; O 1.27 2.82 -0.51; O 1.12 -0.43 -3.15; Zn -1.46 -1.38 2.75; O -0.12 -3.13 -1.39", "imaginary_wavenumber_cm⁻¹": 71}, "end": {"hydrogen_is": "a hydroxyl", "hydrogen": [{"nearest_O_Å": 0.979, "next_O_Å": 2.2, "between_those_O_Å": 3.15, "nearest_O's_metals": "Ga at 1.94 Å (5 O), Zn at 2.09 Å (4 O), Zn at 2.11 Å (4 O)", "Bader_charge_e": 0.63}]}, "end_over_the_start_eV": {"r²SCAN": 0.36, "HSE06": 0.45, "DD-PBE0": 0.52, "HISS": 0.59, "HSE06, relaxed": 0.45}, "barrier_eV": {"r²SCAN": 0.76, "HSE06": 0.85, "DD-PBE0": 0.92, "HISS": 1.03, "HSE06, relaxed": 0.85}, "barrier's_range_across_methods": {"eV": 0.27, "percent_of_their_mean": 30}, "zero-point_change_eV": -0.08, "rates": {"100 °C": {"prefactor_THz": 120.0, "log10_of_the_rate_per_second": {"r²SCAN": 3.8, "HSE06": 2.7, "DD-PBE0": 1.7, "HISS": 0.2, "HSE06, relaxed": 2.6}, "range_in_decades": 3.6, "H's_rate_over_D's": 1.1}, "250 °C": {"prefactor_THz": 89.0, "log10_of_the_rate_per_second": {"r²SCAN": 6.6, "HSE06": 5.8, "DD-PBE0": 5.1, "HISS": 4.0, "HSE06, relaxed": 5.7}, "range_in_decades": 2.6, "H's_rate_over_D's": 1.1}, "400 °C": {"prefactor_THz": 78.0, "log10_of_the_rate_per_second": {"r²SCAN": 8.2, "HSE06": 7.6, "DD-PBE0": 7.0, "HISS": 6.2, "HSE06, relaxed": 7.5}, "range_in_decades": 2.0, "H's_rate_over_D's": 1.0}}}, {"hop": "the proton moves to another O", "saddles_on_the_way": 4, "H_moves_Å": [2.93], "film's_change": {"furthest_move": "Zn by 0.45 Å", "bonds_broken": "1 Zn–O"}, "saddle": {"its_unstable_mode_moves_most": "H", "hydrogen": [{"nearest_O_Å": 1.161, "next_O_Å": 1.33, "between_those_O_Å": 2.48, "nearest_O's_metals": "Zn at 1.98 Å (4 O), Zn at 2.03 Å (4 O), Zn at 2.03 Å (4 O)", "Bader_charge_e": 0.59}], "atoms_within_3.5_Å_of_the_moving_H_xyz": "H 0.00 0.00 0.00; O -0.57 -0.97 -0.27; O 0.71 1.13 0.01; Zn 0.81 -0.70 -1.66; Zn -1.84 -0.09 1.04; Zn 2.32 0.30 0.78; O -0.80 0.73 2.45; O 2.38 -1.13 -0.68; Zn 0.08 2.35 1.43; Zn 0.71 2.39 -1.65; O 0.51 0.69 -2.92; Zn -1.17 -2.83 0.30; Ga 0.52 -0.16 3.45", "imaginary_wavenumber_cm⁻¹": 794}, "end": {"hydrogen_is": "a hydroxyl", "hydrogen": [{"nearest_O_Å": 0.974, "next_O_Å": 2.12, "between_those_O_Å": 3.05, "nearest_O's_metals": "Zn at 2.00 Å (4 O), Zn at 2.04 Å (4 O), Zn at 2.20 Å (5 O)", "Bader_charge_e": 0.54}]}, "end_over_the_start_eV": {"r²SCAN": 0.61, "HSE06": 0.61, "DD-PBE0": 0.65, "HISS": 0.69, "HSE06, relaxed": 0.61}, "barrier_eV": {"r²SCAN": 1.18, "HSE06": 1.21, "DD-PBE0": 1.27, "HISS": 1.36, "HSE06, relaxed": 1.21}, "barrier's_range_across_methods": {"eV": 0.18, "percent_of_their_mean": 14}, "zero-point_change_eV": -0.14, "rates": {"100 °C": {"prefactor_THz": 250.0, "log10_of_the_rate_per_second": {"r²SCAN": -1.5, "HSE06": -1.9, "DD-PBE0": -2.7, "HISS": -4.0, "HSE06, relaxed": -2.0}, "range_in_decades": 2.4, "H's_rate_over_D's": 4.4}, "250 °C": {"prefactor_THz": 68.0, "log10_of_the_rate_per_second": {"r²SCAN": 2.5, "HSE06": 2.2, "DD-PBE0": 1.6, "HISS": 0.7, "HSE06, relaxed": 2.2}, "range_in_decades": 1.7, "H's_rate_over_D's": 2.9}, "400 °C": {"prefactor_THz": 34.0, "log10_of_the_rate_per_second": {"r²SCAN": 4.7, "HSE06": 4.5, "DD-PBE0": 4.0, "HISS": 3.4, "HSE06, relaxed": 4.5}, "range_in_decades": 1.3, "H's_rate_over_D's": 2.3}}}, {"hop": "the proton moves to another O", "saddles_on_the_way": 3, "H_moves_Å": [3.15], "film's_change": {"furthest_move": "Zn by 0.84 Å", "move_over_0.5_Å": "1 Zn", "bonds_broken": "1 Zn–O", "bonds_made": "1 Zn–O"}, "saddle": {"its_unstable_mode_moves_most": "H", "hydrogen": [{"nearest_O_Å": 1.168, "next_O_Å": 1.28, "between_those_O_Å": 2.38, "nearest_O's_metals": "Zn at 1.94 Å (4 O), Zn at 1.97 Å (4 O), Zn at 2.11 Å (5 O)", "Bader_charge_e": 0.59}], "atoms_within_3.5_Å_of_the_moving_H_xyz": "H 0.00 0.00 0.00; O 0.53 0.17 -1.03; O -0.81 -0.60 0.78; Zn 0.17 -1.73 -0.71; Zn 0.06 2.08 -0.26; Zn -2.44 0.11 -0.06; Ga -0.24 -0.89 2.53; O -1.87 2.05 -0.55; O 0.70 2.21 1.63; Zn 1.98 0.94 -2.06; O 1.55 -0.48 2.66; O -2.77 -0.21 -1.94; O -1.43 -2.72 -1.44; O 2.00 2.71 -0.80", "imaginary_wavenumber_cm⁻¹": 786}, "end": {"hydrogen_is": "a hydroxyl", "hydrogen": [{"nearest_O_Å": 0.978, "next_O_Å": 2.04, "between_those_O_Å": 3.0, "nearest_O's_metals": "Ga at 1.96 Å (4 O), Zn at 2.08 Å (4 O), Zn at 2.21 Å (4 O)", "Bader_charge_e": 0.57}]}, "end_over_the_start_eV": {"r²SCAN": 0.87, "HSE06": 0.91, "DD-PBE0": 0.97, "HISS": 1.05, "HSE06, relaxed": 0.91}, "barrier_eV": {"r²SCAN": 1.32, "HSE06": 1.35, "DD-PBE0": 1.4, "HISS": 1.5, "HSE06, relaxed": 1.35}, "barrier's_range_across_methods": {"eV": 0.18, "percent_of_their_mean": 13}, "zero-point_change_eV": -0.15, "rates": {"100 °C": {"prefactor_THz": 1000.0, "log10_of_the_rate_per_second": {"r²SCAN": -2.9, "HSE06": -3.3, "DD-PBE0": -3.9, "HISS": -5.2, "HSE06, relaxed": -3.3}, "range_in_decades": 2.4, "H's_rate_over_D's": 4.4}, "250 °C": {"prefactor_THz": 260.0, "log10_of_the_rate_per_second": {"r²SCAN": 1.7, "HSE06": 1.4, "DD-PBE0": 0.9, "HISS": 0.0, "HSE06, relaxed": 1.4}, "range_in_decades": 1.7, "H's_rate_over_D's": 2.9}, "400 °C": {"prefactor_THz": 130.0, "log10_of_the_rate_per_second": {"r²SCAN": 4.2, "HSE06": 4.0, "DD-PBE0": 3.6, "HISS": 2.9, "HSE06, relaxed": 4.0}, "range_in_decades": 1.3, "H's_rate_over_D's": 2.3}}}]}, {"charge": "−1", "start": {"hydrogen_is": "H on metal", "hydrogen": [{"nearest_O_Å": 2.562, "its_metals": "Zn at 1.55 Å (3 O)", "Bader_charge_e": -0.38}]}, "search": "22 relaxations at neighbouring places, 18 NEBs and 25 saddles", "ionising": "It can give electrons to the conduction band, as it becomes a hydroxyl. In r²SCAN the lowest such way found has its top 1.22 eV over the start. That is only an upper bound, and has no rate, since the band lies well over its true edge at this k-point.", "hops": [{"hop": "H moves among the metals", "saddles_on_the_way": 3, "at_the_highest": "a rearrangement on the way", "H_moves_Å": [1.77], "film's_change": {"furthest_move": "Zn by 2.36 Å", "move_over_0.5_Å": "4 Zn and 3 O", "bonds_broken": "3 Zn–O", "bonds_made": "3 Zn–O"}, "saddle": {"its_unstable_mode_moves_most": "Zn", "hydrogen": [{"nearest_O_Å": 2.454, "its_metals": "Zn at 1.64 Å (2 O), Zn at 1.69 Å (2 O)", "Bader_charge_e": -0.38}], "atoms_within_3.5_Å_of_the_moving_H_xyz": "H 0.00 0.00 0.00; Zn -0.60 1.26 0.86; Zn 0.64 -1.23 0.97; O -1.03 -1.11 -1.93; O 0.95 2.03 1.62; O 0.80 -0.66 2.75; O 0.38 -2.97 0.34; O -2.26 1.67 1.57; Zn -0.83 -2.98 -1.11; Zn 2.20 0.58 2.51; Ga 0.00 -0.60 -3.36; O 1.71 -0.01 -3.00", "imaginary_wavenumber_cm⁻¹": 63}, "end": {"hydrogen_is": "H on metal", "hydrogen": [{"nearest_O_Å": 2.557, "its_metals": "Zn at 1.63 Å (3 O), Zn at 1.85 Å (3 O)", "Bader_charge_e": -0.41}]}, "end_over_the_start_eV": {"r²SCAN": -0.29, "HSE06": -0.29, "DD-PBE0": -0.27, "HISS": -0.21, "HSE06, relaxed": -0.29}, "barrier_eV": {"r²SCAN": 0.39, "HSE06": 0.37, "DD-PBE0": 0.39, "HISS": 0.41, "HSE06, relaxed": 0.37}, "barrier's_range_across_methods": {"eV": 0.04, "percent_of_their_mean": 12}, "zero-point_change_eV": 0.03, "other_saddles_that_slow_it": [{"over_r²SCAN's_highest_eV": {"r²SCAN": -0.03, "HSE06": -0.04, "DD-PBE0": -0.05, "HISS": -0.07}, "imaginary_wavenumber_cm⁻¹": 68, "zero-point_change_eV": 0.0, "prefactor_THz": {"100 °C": 3.1, "250 °C": 3.2, "400 °C": 3.3}}, {"over_r²SCAN's_highest_eV": {"r²SCAN": -0.04, "HSE06": -0.03, "DD-PBE0": -0.01, "HISS": 0.02}, "imaginary_wavenumber_cm⁻¹": 42, "zero-point_change_eV": 0.01, "prefactor_THz": {"100 °C": 3.6, "250 °C": 3.9, "400 °C": 4.0}}], "rates": {"100 °C": {"prefactor_THz": 2.9, "log10_of_the_rate_per_second": {"r²SCAN": 7.0, "HSE06": 7.3, "DD-PBE0": 7.0, "HISS": 6.5, "HSE06, relaxed": 7.3}, "range_in_decades": 0.8, "H's_rate_over_D's": 0.9}, "250 °C": {"prefactor_THz": 3.6, "log10_of_the_rate_per_second": {"r²SCAN": 8.5, "HSE06": 8.7, "DD-PBE0": 8.5, "HISS": 8.2, "HSE06, relaxed": 8.7}, "range_in_decades": 0.5, "H's_rate_over_D's": 1.0}, "400 °C": {"prefactor_THz": 3.9, "log10_of_the_rate_per_second": {"r²SCAN": 9.3, "HSE06": 9.5, "DD-PBE0": 9.3, "HISS": 9.1, "HSE06, relaxed": 9.5}, "range_in_decades": 0.4, "H's_rate_over_D's": 1.0}}, "notes": ["Its rates, and H's over D's (in r²SCAN), count the other saddles given too, while the barrier and the prefactor beside them are those of r²SCAN's highest alone. A height over it is from single points at both saddles, as the search left them, with spin tested only at a narrow gap. Relaxed HSE06 takes HSE06's."]}, {"hop": "H moves among the metals", "saddles_on_the_way": 2, "at_the_highest": "a rearrangement on the way", "H_moves_Å": [2.58], "film's_change": {"furthest_move": "Ga by 1.60 Å", "move_over_0.5_Å": "1 Ga, 1 O and 3 Zn", "bonds_broken": "1 Ga–O", "bonds_made": "2 Zn–O"}, "saddle": {"its_unstable_mode_moves_most": "Ga", "hydrogen": [{"nearest_O_Å": 2.48, "its_metals": "Zn at 1.66 Å (3 O), Ga at 1.98 Å (3 O)", "Bader_charge_e": -0.45}], "moving_O's_metals": "Ga at 1.86 Å (4 O), Zn at 1.98 Å (4 O), Zn at 2.06 Å (4 O)", "atoms_within_3.5_Å_of_the_moving_O_xyz": "O 0.00 0.00 0.00; Ga 0.65 1.74 0.04; Zn -1.91 -0.03 0.51; Zn 1.61 -0.47 1.20; Ga -0.77 -1.47 -1.86; O -2.05 -1.65 -0.52; O 2.41 1.22 0.48; O -0.29 2.53 1.39; O 0.80 0.11 2.86; O 0.75 2.45 -1.64; Zn -0.78 -2.92 0.35; O -0.44 -0.16 -3.03; O 0.35 -2.80 -1.37; Zn -0.77 1.34 2.80; O -1.97 -0.35 2.53; O 0.33 -2.62 1.87", "imaginary_wavenumber_cm⁻¹": 102}, "end": {"hydrogen_is": "H on metal", "hydrogen": [{"nearest_O_Å": 2.674, "its_metals": "Ga at 1.62 Å (3 O), Zn at 1.87 Å (3 O)", "Bader_charge_e": -0.41}]}, "end_over_the_start_eV": {"r²SCAN": 0.18, "HSE06": 0.18, "DD-PBE0": 0.23, "HISS": 0.31, "HSE06, relaxed": 0.18}, "barrier_eV": {"r²SCAN": 0.63, "HSE06": 0.61, "DD-PBE0": 0.63, "HISS": 0.7, "HSE06, relaxed": 0.61}, "barrier's_range_across_methods": {"eV": 0.1, "percent_of_their_mean": 15}, "zero-point_change_eV": -0.02, "rates": {"100 °C": {"prefactor_THz": 7.5, "log10_of_the_rate_per_second": {"r²SCAN": 4.4, "HSE06": 4.7, "DD-PBE0": 4.4, "HISS": 3.4, "HSE06, relaxed": 4.7}, "range_in_decades": 1.3, "H's_rate_over_D's": 1.0}, "250 °C": {"prefactor_THz": 6.5, "log10_of_the_rate_per_second": {"r²SCAN": 6.8, "HSE06": 7.0, "DD-PBE0": 6.8, "HISS": 6.0, "HSE06, relaxed": 7.0}, "range_in_decades": 0.9, "H's_rate_over_D's": 1.0}, "400 °C": {"prefactor_THz": 6.0, "log10_of_the_rate_per_second": {"r²SCAN": 8.1, "HSE06": 8.2, "DD-PBE0": 8.1, "HISS": 7.5, "HSE06, relaxed": 8.2}, "range_in_decades": 0.7, "H's_rate_over_D's": 1.0}}}]}], "note_on_the_runs": "A run of rough relaxations has up to four, with the time of all and the steps of the longest.", "run_times": ["rough r²SCAN relaxations of a search, in our DFT code, 14 runs (157 atoms): 71 to 1,934 s each on 4 vCPUs (AMD EPYC, Intel Xeon).", "rough r²SCAN bands, with their saddles and descents, in our DFT code, 18 runs (157 atoms): 68 to 2,908 s each on 8 vCPUs (AMD EPYC, Intel Xeon).", "rough r²SCAN bands, with their saddles and descents, in our DFT code, 45 runs (157 atoms): 185 to 5,173 s each on 4 vCPUs (AMD EPYC, Intel Xeon).", "a rough r²SCAN saddle and its descents, in our DFT code (157 atoms): 880 s on 4 vCPUs (Intel Xeon).", "r²SCAN saddle search and single point, in our DFT code, 7 runs (157 atoms): 202 to 1,108 s each on 8 vCPUs (AMD EPYC, AMD EPYC 9755, Intel Xeon).", "single points in HSE06, DD-PBE0, HISS, with the search for lower states, in our DFT code, 12 runs (157 atoms): 36 to 60 s each on one H100.", "HSE06 saddle search and single point, in our DFT code, 6 runs (157 atoms): 23 to 39 s each on one H100.", "r²SCAN relaxation and single point, in our DFT code, 6 runs (157 atoms): 178 to 560 s each on 8 vCPUs (AMD EPYC, AMD EPYC 9755, Intel Xeon).", "HSE06 relaxation and single point, in our DFT code, 6 runs (157 atoms): 20 to 30 s each on one H100.", "the whole cell's rough r²SCAN force constants, by finite differences, in our DFT code, 10 runs (157 atoms): 149 to 215 s each on one H100.", "single points in r²SCAN, HSE06, DD-PBE0, HISS, with the search for lower states, in our DFT code, 3 runs (157 atoms): 37 to 44 s each on one H100."]}